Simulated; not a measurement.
{"formula": "AgAlCr4S8", "space_group": "F-43m", "property": "piezoelectric response", "method": {"name": "r²SCAN, from the Berry phases and stresses of strained cells, the Born charges and the vibrations at Γ, at 0 K, with those charges from Berry phases, and with the electronic permittivity in PBEsol+U (U = 2.8 eV on Cr), in its magnetic order and averaged over that order's domains", "program": "dft", "known_error": "In our tests of r²SCAN on three crystals like wurtzite, d₃₃ was 2 to 20% from the measured one, and a soft crystal's coefficients, or those whose electrons' and atoms' parts largely cancel, can be much further off; none of those tests was on a magnet."}, "notes": ["The coefficients are the independent ones of one structural domain, in Voigt's notation, with x along a and y in the plane of a and b. e is for a held strain, and d for a free crystal. Both change sign in the inverted crystal.", "The remaining notes are on the crystal's structure and ground state.", "r²SCAN can choose the wrong magnetic order, or give one to a crystal that really has none."], "caution": "Some of these results are doubtful; see the notes after them.", "values": {"largest_longitudinal_e_C_per_m2": 0.14, "largest_longitudinal_d_pC_per_N": 1.6, "largest_shear_d_pC_per_N": 2.8, "size_of_hydrostatic_d_pC_per_N": 0.0, "largest_longitudinal_g_mV_m_per_N": 14.9, "largest_thickness_coupling_k2_percent": 0.1, "largest_shear_thickness_coupling_k2_percent": 0.3, "largest_clamped_film_e31f_C_per_m2": 0.13, "largest_harvesting_figure_GPa": 0.16, "e_C_per_m2": {"e14": -0.12}, "d_pC_per_N": {"d14": -2.8}, "elastic_constants_GPa": {"C11": 134, "C12": 72.0, "C44": 43.1}}, "structure": {"cell": {"a": 10.09}, "sites": [["Ag", "4a", 0, 0, 0], ["Al", "4c", 0.25, 0.25, 0.25], ["Cr", "16e", 0.628, 0.628, 0.628], ["S", "16e", 0.3816, 0.3816, 0.3816], ["S", "16e", 0.8607, 0.8607, 0.8607]], "relaxed_in": "r²SCAN", "starting_structure": "a calculated one from the Materials Project"}, "ground_state": {"method": "r²SCAN", "program": "dft", "energy_above_hull_meV_per_atom": 0, "magnetic_order": "antiferromagnetic"}, "notes_on_the_results": {"notes": ["Those differ slightly, which adds to the error of any difference between the runs, and can by itself fail a check.", "Perturbation theory here doesn't take r²SCAN with spin, so the electronic permittivity, on which k² and g rest in part, is PBEsol+U's. HSE06 gave no electronic permittivity. The response to a field didn't converge with the k-points of our usual mesh, and no finer one was run. So PBEsol stood in for HSE06, with a U of 2.8 eV on Cr. In our tests PBEsol+U's value was 8 to 34% above HSE06's in seven magnets, and 81% in one with a narrow gap, so it doesn't compare well with another crystal's in HSE06.", "The longitudinal e is largest in size along [111], at −0.14 C/m². Of that, −0.12 comes from the electrons with the atoms held, and −0.02 from the atoms' shifts.", "A plate's most nearly longitudinal thickness vibration has a coupling k² of up to 0.1%, with the plate's normal along [111]. Along it, the static permittivity with the cell held is 12.1, and the stiffness against stretching is 150 GPa. A shear thickness vibration's k² is up to 0.3%, with the normal along [110]. Its motion is along (x, y, z) = (0.00, 0.00, 1.00), with an e of 0.12 C/m² in size and a stiffness at zero field of 43.1 GPa. The static permittivity along that normal is 12.1.", "In a film that its substrate holds in the plane, the transverse coefficient e₃₁,f, which is the charge on its faces for a stretch in the plane, is up to 0.13 C/m² in size, with the film's normal along (x, y, z) = (0.52, 0.52, 0.69). With that normal, e₃₁,f is +0.13 C/m² for a stretch along (x, y, z) = (0.71, −0.71, 0.00), against +0.11 for one across that. Of the +0.13, +0.11 comes from the electrons with the atoms held, and +0.02 from the atoms' shifts. The harvesting figure e₃₁,f²/ε is up to 0.16 GPa, with the normal along (x, y, z) = (0.52, 0.52, 0.69), where the film's relative permittivity is 12.2.", "In size, the largest longitudinal d is 1.6 pC/N, along [111]. The largest voltage coefficient g of a plate with electrodes on its faces, which is d over the free crystal's permittivity, both along its normal, is 14.9 mV m/N, along [111]. The largest shear coefficient of any cut is 2.8 pC/N in size, with the field along [001], and the shear in the plane normal to the field. The crystal isn't polar, so an equal pressure on all sides gives no polarisation.", "For comparison, the crystal was relaxed again and calculated wholly in PBEsol, with a U of 2.8 eV on Cr. Its volume there is 1.5% smaller. Its gap on the k-mesh is then 1.28 eV. That gives a largest longitudinal e of 0.08 C/m² and d of 1.0 pC/N. That relaxation, and any run in PBEsol with phonons or Berry phases, count in this record's times, but not in its values.", "The remaining notes are on the crystal's structure and ground state.", "In its magnetic order, a distortion strains the crystal by up to 0.2%, which is averaged out in the structure that is given.", "Without a U, the gap in r²SCAN of a compound with moments on an open d shell can be several times too narrow."]}, "run_times": {"this_property": ["r²SCAN finite-difference Γ-point phonons with their ground state (28 atoms, 36 k-points, spin-polarised): 8.8 min on 16 vCPUs (AMD EPYC).", "r²SCAN single point with Berry-phase polarisation, 22 runs (28 atoms, spin-polarised): from 22 s (48 k-points) to 73 s (100 k-points) on 16 vCPUs (AMD EPYC), summing to 15 min.", "HSE06 single point (28 atoms, 8 k-points, spin-polarised): 53 s on 16 vCPUs (AMD EPYC).", "HSE06 DFPT permittivity and Born charges with their ground state (28 atoms, 8 k-points, spin-polarised): 31 min on 32 vCPUs (AMD EPYC).", "PBEsol+U single point, 2 runs (28 atoms, spin-polarised): 41 s (36 k-points) and 68 s (72 k-points) on 4 vCPUs (AMD EPYC).", "PBEsol+U single point (28 atoms, 72 k-points, spin-polarised): 58 s on 4 vCPUs (AMD EPYC).", "PBEsol+U single point with band energies, 2 runs (28 atoms, 72 k-points, spin-polarised): 23 s (bands at 6 k-points) and 38 s (bands at 29 k-points) on 16 vCPUs (AMD EPYC).", "PBEsol+U DFPT permittivity and Born charges with their ground state (28 atoms, 8 k-points, spin-polarised): 1.7 min on 16 vCPUs (AMD EPYC).", "PBEsol+U DFPT permittivity and Born charges with their ground state (28 atoms, 75 k-points, further k-points of its own for the field's response, spin-polarised): 2.7 min on 16 vCPUs (AMD EPYC).", "PBEsol+U relaxation (28 atoms, 36 k-points, spin-polarised, 5 steps): 26 s on 16 vCPUs (AMD EPYC).", "PBEsol+U single point with band energies, 2 runs (28 atoms, 72 k-points, spin-polarised): 27 s (bands at 6 k-points) and 45 s (bands at 29 k-points) on 16 vCPUs (AMD EPYC).", "PBEsol+U DFPT Γ-point phonons, permittivity and Born charges with their ground state (28 atoms, 75 k-points, further k-points of its own for the field's response, spin-polarised): 7.7 min on 16 vCPUs (AMD EPYC).", "PBEsol+U single point with Berry-phase polarisation, 5 runs (28 atoms, 100 k-points, spin-polarised): 22 to 42 s each on 16 vCPUs (AMD EPYC), summing to 2.7 min.", "Together these used 28 vCPU-hours."]}}